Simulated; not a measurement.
{"formula": "ErBi2O4Cl", "space_group": "P4/mmm", "property": "large polarons", "method": {"name": "r²SCAN, by Fröhlich's model and Feynman's solution of it, from the band masses, the Born charges and the vibrations at Γ", "program": "our DFT code", "known_error": "In our tests on six simple semiconductors and halides, the electrons' coupling lay within 20% of the value that follows from measurements in five (listed by Devreese, arXiv:cond-mat/0004497) and was half of it in CuCl (whose measured phonon we took from memory), and holes, edges of d or f bands and compounds of Pb, Bi or Po weren't tested; none of those tests used our PAW files with 4f in the core."}, "notes": ["Spin–orbit coupling is left out. Where an edge is made of the levels of Bi, other than s levels, it can change that carrier's mass severalfold, and the other values change with the mass.", "With 4f held in the core, the band edges are those of the other electrons, and the real crystal may have a 4f level between them.", "Masses are in electron masses, at the polar phonons' energy from each band edge, and α is the Fröhlich coupling. The model leaves out short-range forces, which can trap a carrier whatever its α.", "The remaining notes are on the crystal's structure and ground state.", "Er is calculated as trivalent, with its 4f electrons held in the core, so their moment and levels are left out. Its PAW file is pslibrary's, regenerated with an added f projector that was set by agreement with VASP.", "The gap in r²SCAN is typically 20 to 30% too narrow, by our tests.", "With spin–orbit coupling a gap in r²SCAN is usually too narrow, so it needn't be nearer the real one than the gap without.", "The ground state's values with spin–orbit coupling are our DFT code's without it, plus the changes that VASP finds in r²SCAN, since our DFT code can't add it with our PAW files that hold 4f electrons in the core."], "caution": "The crystal's structure or ground state is in some doubt; see the notes after the results.", "values": {"electron_frohlich_coupling": 1.45, "electron_polaron_binding_meV": 70, "electron_polaron_mass_m_e": 0.37, "hole_frohlich_coupling": 2.86, "hole_polaron_binding_meV": 142, "hole_polaron_mass_m_e": 2.0, "mean_longitudinal_polar_phonon_meV": 48}, "structure": {"cell": {"a": 3.84, "c": 8.956}, "sites": [["Er", "1a", 0, 0, 0], ["Bi", "2h", 0.5, 0.5, 0.2761], ["O", "4i", 0, 0.5, 0.1513], ["Cl", "1b", 0, 0, 0.5]], "relaxed_in": "r²SCAN", "starting_structure": "a measured one from the Crystallography Open Database"}, "ground_state": {"method": "r²SCAN", "program": "our DFT code", "energy_above_hull_meV_per_atom": 0, "magnetic_order_without_4f_moments": "none"}, "notes_on_the_results": {"notes": ["ε∞ is 5.06 and ε₀ is 23.3, and 1/ε∞ − 1/ε₀, as a mean over directions, is 0.154. The longitudinal polar modes that screen most lie between 17 and 69 meV. One mean stands for them only roughly.", "Electrons, at Γ: the conductivity mass is 0.28, and α uses ⟨√m⟩² = 0.29. Summed over the polar modes, α is 1.45, and with a mean phonon of 47 meV the length √(ħ/2mω) is 16.7 Å. The polaron is bound by 70.1 meV, and its mass is 0.37.", "Holes, at R: the conductivity mass is 0.96, and α uses ⟨√m⟩² = 1.1. Summed over the polar modes, α is 2.86, and with a mean phonon of 48 meV the length √(ħ/2mω) is 8.4 Å. The polaron is bound by 142 meV, and its mass is 2.0. With the band's anisotropy, the coupling is taken to add to the polaron's mass as α = 3.34 would in a round band. By direction and band, the masses run from about 0.51 to 3.6 or more, so one mass stands for them only roughly.", "The remaining notes are on the crystal's structure and ground state.", "The ground state's band edges weren't searched for again with spin–orbit coupling, so its gap with that may be too wide."]}, "run_times": {"this_property": ["Our DFT code, r²SCAN DFPT Γ-point phonons, permittivity and Born charges with their ground state (8 atoms, 100 k-points, 400-point k-mesh for the field's response in a reduced basis, 1,176-point k-mesh for the sum of the electric susceptibility): 99 s on 16 vCPUs (AMD EPYC).", "Our DFT code, r²SCAN single point with band energies, 4 runs (8 atoms, 72 k-points): from 6 s (bands at 11 k-points) to 12 s (bands at 56 k-points) on 4 vCPUs (AMD EPYC), summing to 36 s.", "Together these used 29 vCPU-minutes."]}}